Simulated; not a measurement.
{"material": "amorphous La₂Si₂O₇", "defect": "F in place of O", "method": "These results are calculated by density functional theory, in the hybrid HSE06 unless a key names another functional. The film is modelled by 6 periodic cells, with no surface, which were chosen from 8 for a low energy, a wide gap and few dangling bonds. First the learned potential PET-MAD-S 1.6 quenched them from the melt at about 70 K/ps, with springs to keep hot anions from pairing. r²SCAN then aged each by keeping whichever of over 100 local disturbances lowered it, and r²SCAN+rVV10 relaxed it to zero stress. Plain r²SCAN then relaxed its atoms once more. Each site is a random O atom of a cell. The film only relaxes about the defect, and isn't melted or annealed with it, so an impurity that was there during growth may be bonded otherwise. Our plane-wave PAW DFT code relaxed each charge at fixed volume and spin, first in r²SCAN (500 eV) from distorted starts and from the neighbouring charges' structures, and then in HSE06 (450 eV) from the best of those, at Γ. Spin–orbit coupling and zero-point motion are left out. Charged cells have Kumagai and Oba's correction, and vertical levels that of Gake et al., both in our own code, with the film's dielectric constants from perturbation theory in r²SCAN, at Γ in one to three of its cells.", "known_error": "In our tests, mostly on vacancies, H and main-group guests in oxides and nitrides, a site's thermodynamic level in HSE06 moved by 0.05 eV in VASP at the same structures (root mean square), by 0.2 in a cell four times as large, and by 0.2 with 60% more starts, which moved a mean of six sites by 0.1. Most hardly moved, and a few by 1 eV or more. Those starts moved HSE06's vertical levels by 0.4 eV, and formation energies in both HSE06 and r²SCAN by 0.2, apart from two sites in Si₃N₄. Where we compared them, HSE06's gaps of such cells lay from about 1.5 eV under measured ones (SiO₂ and AlN) to about 1 over (Nb₂O₅), so whether a level near an edge is in a real film's gap isn't settled.", "check_against_measurements": "In HSE06, eleven vertical levels in amorphous oxides were 0.9 eV from measured absorption, photoemission and detrapping energies (root mean square), which misses our bar of 0.6, though an absorption also has the attraction that these leave out. The error in a change was 1.2 eV, against 2.1 for predicting none. HSE06's thermodynamic levels in two silicate glasses failed against redox potentials in melts: under 80% of pairs were in order, and changes were worse than predicting none. A melt compensates each charge and these cells don't, and the errors follow the defect's charge, by about 1 eV for each unit.", "definitions": "A level is the Fermi level at which two relaxed charges are equal in energy, whatever barrier lies between them. A vertical level keeps the atoms of its first charge, and has no attraction between electron and hole. Each method's edges are its own highest filled and lowest empty levels of the same cell with nothing added. They can be tail states, and they and the film's own traps can lie on the miscoordinated atoms that a fast quench leaves. U is the level at which a charge gains an electron less that at which it loses one. It is given only at sites where every carrier is on or beside the defect, so its mean needn't be the difference of the mean levels. A carrier counts as spread if under about half of it lies in a sphere of 15 atoms' volume. So small a cell can't hold a shallow, hydrogen-like state. A state with no unpaired electron is spin-restricted. Each method has its own state of each charge, which is the lowest that it found, except that one with a spread carrier has to be 0.7 eV lower to count, and one with a carrier trapped elsewhere 0.5 eV. Charges that weren't tried can be lower, as the film itself can trap further carriers. A bond is any contact within 0.45 Å of the covalent radii's sum that no third atom bridges at over 80°. Formation energies have the Fermi level at the method's own valence edge, and exchange atoms with F₂ molecules and O₂ molecules. They leave out what the glass itself gained, where undoing the defect shows a gain. An atom's spin or share is that in its Voronoi cell.", "charges_tried": ["+1", "0", "−1"], "site": "3 of 6", "place_angstrom": [4.37, 11.6, 4.32], "bonds_of_the_O_that_was_there_in_r2scan": "Si at 1.63, La at 2.43, La at 2.46 Å", "the_host_cells_atoms_by_number_of_bonds_in_r2scan": {"La": {"6": 5, "7": 5, "8": 8, "9": 2}, "O": {"2": 6, "3": 41, "4": 23}, "Si": {"4": 20}}, "structure_before_relaxing_made_from_the_r2scan_host": {"lattice_angstrom": [[11.81, 0.289, 0.08], [0.31, 12.136, 0.123], [0.08, 0.119, 11.095]], "positions_angstrom": {"La1": [2.9, 0.61, 9.01], "La2": [9.07, 11.28, 7.89], "La3": [2.31, 6.81, 6.13], "La4": [4.66, 9.2, 4.37], "La5": [11.25, 7.56, 8.66], "La6": [0.6, 5.82, 1.47], "La7": [6.81, 10.69, 10.8], "La8": [9.57, 10.45, 2.65], "La9": [7.9, 5.48, 3.85], "La10": [0.97, 10.53, 6.26], "La11": [8.56, 6.99, 11.6], "La12": [9.14, 1.71, 4.58], "La13": [5.06, 5.18, 8.79], "La14": [9.19, 1.2, 11.03], "La15": [0.87, 11.96, 1.95], "La16": [0.75, 3.51, 7.18], "La17": [2.43, 9.13, 9.3], "La18": [5.68, 0.38, 2.59], "La19": [8.43, 3.97, 7.58], "La20": [3.41, 3.12, 1.04], "O21": [3.61, 7.03, 4.22], "O22": [7.1, 0.71, 9.63], "O23": [8.94, 7.86, 9.38], "O24": [3.94, 8.6, 0.26], "O25": [1.64, 11.87, 4.22], "O26": [6.65, 7.6, 4.76], "O27": [5.0, 1.09, 6.69], "O28": [6.82, 0.6, 4.6], "O29": [8.92, 9.14, 4.76], "O30": [3.34, 6.92, 8.65], "O31": [2.51, 10.79, 0.04], "O32": [4.67, 9.29, 6.69], "O33": [6.91, 8.97, 8.21], "O34": [2.03, 9.01, 4.79], "O35": [6.86, 9.89, 3.4], "O36": [3.17, 5.23, 2.19], "O37": [11.98, 10.16, 3.12], "O38": [2.94, 4.69, 10.07], "O39": [4.77, 1.83, 10.42], "O40": [10.56, 5.8, 10.9], "O41": [9.24, 3.58, 9.91], "O42": [10.91, 11.25, 0.69], "O43": [5.34, 5.19, 3.84], "O44": [10.7, 5.78, 3.21], "O45": [1.29, 7.5, 2.7], "O46": [10.44, 9.49, 6.88], "O47": [10.03, 0.85, 8.82], "O48": [5.5, 2.84, 2.14], "O49": [9.65, 4.89, 5.37], "O50": [5.05, 7.22, 2.17], "O51": [1.03, 3.55, 1.19], "O52": [6.73, 11.1, 6.85], "O53": [10.39, 2.67, 6.82], "O54": [5.1, 10.7, 8.98], "O55": [7.32, 4.92, 1.54], "O56": [7.09, 2.51, 0.25], "O57": [8.72, 7.52, 6.82], "O58": [2.34, 10.97, 8.01], "O59": [1.3, 5.56, 8.09], "O60": [6.45, 3.23, 8.85], "O61": [10.83, 12.27, 6.54], "O62": [1.3, 6.91, 10.31], "O63": [0.58, 4.98, 5.29], "O64": [9.18, 10.7, 10.1], "O65": [11.88, 3.7, 9.9], "O66": [11.14, 1.9, 0.81], "O67": [4.91, 10.83, 1.3], "O68": [2.7, 1.45, 5.34], "O69": [0.65, 1.19, 7.76], "O70": [4.4, 5.44, 6.44], "O71": [7.17, 6.17, 8.38], "O72": [11.66, 9.65, 9.78], "O73": [9.96, 8.83, 0.77], "O74": [7.87, 11.76, 1.43], "O75": [10.86, 7.32, 5.41], "O76": [6.65, 8.42, 11.42], "O77": [1.23, 8.38, 7.42], "O78": [2.95, 1.18, 2.58], "O79": [3.14, 2.72, 7.54], "O80": [4.57, 3.16, 5.2], "O81": [2.78, 9.71, 2.43], "O82": [7.78, 1.22, 6.79], "O83": [5.24, 6.3, 10.8], "O84": [10.06, 0.36, 3.17], "O85": [8.05, 2.83, 2.81], "O86": [6.83, 4.41, 5.77], "O87": [8.32, 7.65, 2.77], "O88": [1.84, 1.67, 10.84], "O89": [10.46, 5.19, 8.32], "Si90": [5.71, 10.0, 7.66], "Si91": [2.77, 0.45, 4.03], "Si92": [7.58, 8.55, 3.9], "Si93": [3.86, 2.16, 6.22], "Si94": [6.98, 3.34, 1.68], "Si95": [10.54, 10.11, 10.84], "Si96": [2.23, 5.96, 9.38], "Si97": [3.55, 10.04, 1.01], "Si98": [6.31, 2.08, 9.98], "Si99": [10.89, 1.29, 7.54], "Si100": [7.85, 7.6, 8.21], "Si101": [5.18, 7.51, 0.56], "Si102": [0.5, 2.51, 0.08], "Si103": [10.47, 4.58, 9.84], "Si104": [1.49, 8.96, 3.25], "Si105": [4.2, 6.11, 3.05], "Si106": [10.94, 5.74, 4.8], "Si107": [9.76, 8.39, 5.94], "Si108": [5.27, 4.61, 5.38], "Si109": [6.45, 0.54, 6.17], "F110": [4.37, 11.6, 4.32]}}, "gap_in_hse06_ev": 5.94, "gap_in_r2scan_ev": 4.68, "levels": [{"charges": "+1/0", "above_valence_edge_in_hse06_ev": 5.29, "below_conduction_edge_in_hse06_ev": 0.65, "above_valence_edge_in_r2scan_ev": 4.36, "notes_on_hse06": ["Here a carrier lies mainly on the film's atoms beyond the defect's first neighbours at charge 0, in a trap that the film has anyway or that the defect made."]}, {"charges": "0/−1", "above_valence_edge_in_hse06_ev": 4.14, "below_conduction_edge_in_hse06_ev": 1.8, "above_valence_edge_in_r2scan_ev": 3.46, "notes_on_hse06": ["Here a carrier lies mainly on the film's atoms beyond the defect's first neighbours at charge 0, in a trap that the film has anyway or that the defect made."]}, {"charges": "+1/−1", "above_valence_edge_in_hse06_ev": 4.72, "below_conduction_edge_in_hse06_ev": 1.22, "above_valence_edge_in_r2scan_ev": 3.91}], "gained_by_the_glass_itself_in_hse06_ev": 0.03, "gained_by_the_glass_itself_in_r2scan_ev": 0.14, "states_in_hse06": [{"charge": "+1", "unpaired_electrons": 0, "lowest_of_the_charges_tried_at_fermi_levels": "below 4.72 eV", "formation_energy_in_hse06_ev": -4.31, "formation_energy_in_r2scan_ev": -3.44, "correction_included_in_hse06_ev": 0.13, "bonds_of_the_added_F": "Si at 1.64, La at 2.77 Å", "unpaired_electrons_tried_in_either_method": [0], "starts": {"HSE06": 1, "r²SCAN": 11}, "largest_force_ev_per_angstrom": 0.031, "relaxed_positions_of_atoms_that_moved_over_0.15_angstrom": {"La2": [8.84, 11.45, 7.42], "La3": [2.49, 6.89, 6.32], "La6": [0.79, 5.89, 1.51], "La7": [7.04, 10.6, 10.88], "La8": [9.58, 10.73, 2.65], "La9": [7.71, 5.47, 3.83], "La10": [0.94, 10.37, 6.47], "La12": [10.39, 2.62, 3.54], "La13": [5.24, 5.26, 8.84], "La14": [9.19, 1.29, 10.65], "La15": [0.82, 11.98, 1.68], "La17": [2.46, 9.06, 9.52], "La19": [8.55, 3.84, 7.44], "O22": [6.96, 0.65, 9.54], "O24": [3.94, 8.58, 0.53], "O25": [1.13, 13.63, 3.47], "O26": [6.65, 7.71, 4.63], "O27": [4.45, 0.62, 6.8], "O28": [5.01, -0.64, 4.59], "O32": [4.32, 8.9, 6.72], "O33": [6.51, 8.25, 8.11], "O35": [7.08, 9.89, 3.14], "O37": [12.14, 10.44, 3.19], "O38": [3.09, 4.64, 10.07], "O40": [10.57, 5.9, 10.75], "O42": [10.85, 11.38, 0.51], "O43": [5.2, 4.99, 3.97], "O44": [10.97, 5.47, 3.16], "O45": [1.3, 7.78, 2.51], "O47": [9.43, 1.41, 8.12], "O48": [5.63, 2.83, 2.07], "O49": [9.58, 4.96, 5.21], "O50": [5.13, 7.04, 2.28], "O52": [6.33, 10.59, 7.03], "O53": [10.6, 2.65, 6.14], "O54": [4.89, 10.05, 9.17], "O56": [7.12, 2.53, 0.08], "O58": [2.2, 10.94, 8.25], "O60": [6.42, 3.16, 8.71], "O61": [10.87, 12.12, 6.46], "O64": [9.3, 10.98, 9.69], "O66": [11.04, 2.11, 0.82], "O68": [2.52, 1.99, 5.32], "O69": [0.36, 1.22, 7.82], "O70": [4.33, 5.24, 6.54], "O71": [7.52, 5.85, 8.45], "O72": [11.57, 9.43, 10.02], "O73": [9.36, 9.26, 0.64], "O74": [7.9, 11.93, 1.33], "O75": [10.79, 7.36, 5.19], "O77": [1.22, 8.36, 7.59], "O78": [3.37, 1.24, 2.78], "O79": [3.07, 2.58, 7.71], "O80": [4.89, 2.87, 5.56], "O81": [2.96, 9.87, 2.61], "O82": [7.08, 0.5, 5.86], "O84": [10.16, 0.55, 2.89], "O85": [8.22, 2.93, 2.62], "O86": [6.85, 4.54, 5.85], "O87": [8.45, 7.5, 2.79], "O88": [1.74, 1.62, 10.94], "O89": [10.54, 5.09, 8.21], "Si90": [5.41, 9.42, 7.79], "Si91": [2.26, 1.19, 3.93], "Si92": [7.7, 8.56, 3.77], "Si93": [3.77, 2.06, 6.38], "Si94": [7.08, 3.35, 1.54], "Si95": [10.37, 10.24, 10.7], "Si97": [3.66, 10.09, 1.13], "Si99": [10.76, 1.38, 7.14], "Si100": [7.89, 7.38, 8.16], "Si104": [1.56, 9.12, 3.29], "Si108": [5.28, 4.45, 5.53], "Si109": [5.65, -0.2, 6.0], "F110": [2.45, 11.8, 4.64]}}, {"charge": "0", "unpaired_electrons": 1, "carriers": "some trapped elsewhere in the film", "formation_energy_in_hse06_ev": 0.98, "formation_energy_in_r2scan_ev": 0.92, "bonds_of_the_added_F": "Si at 1.65, La at 2.77 Å", "atoms_with_most_spin": [{"atom": "La12", "spin": 0.26, "from_the_added_atom_angstrom": 4.6, "bonds": "O at 2.17, O at 2.45, O at 2.47, O at 2.68, O at 2.85, O at 3.08 Å"}, {"atom": "La9", "spin": 0.2, "from_the_added_atom_angstrom": 8.2, "bonds": "O at 2.36, O at 2.38, O at 2.44, O at 2.46, O at 2.59, O at 2.62 Å"}], "other_minima": [{"uncorrected_energy_over_this_in_hse06_ev": 0.08, "unpaired_electrons": 1}, {"uncorrected_energy_over_this_in_hse06_ev": 0.79, "unpaired_electrons": 1, "carriers": "on or beside the defect"}], "unpaired_electrons_tried_in_either_method": [1], "starts": {"HSE06": 5, "r²SCAN": 25}, "largest_force_ev_per_angstrom": 0.013, "relaxed_positions_of_atoms_that_moved_over_0.15_angstrom": {"La1": [2.67, 0.62, 9.02], "La2": [8.86, 11.52, 7.4], "La3": [2.47, 6.84, 6.28], "La6": [0.78, 5.82, 1.49], "La8": [9.54, 10.6, 2.57], "La9": [7.75, 5.5, 3.95], "La10": [0.9, 10.31, 6.43], "La12": [10.24, 2.52, 3.37], "La13": [5.29, 5.28, 8.79], "La14": [9.05, 1.37, 10.81], "La15": [0.78, 11.92, 1.66], "La17": [2.46, 9.05, 9.47], "La18": [5.81, 0.34, 2.67], "La19": [8.57, 3.81, 7.33], "La20": [3.55, 3.07, 0.95], "O22": [6.94, 0.73, 9.5], "O24": [3.95, 8.55, 0.5], "O25": [1.09, 13.59, 3.43], "O26": [6.61, 7.75, 4.68], "O27": [4.43, 0.63, 6.81], "O28": [4.92, -0.7, 4.64], "O32": [4.31, 8.85, 6.7], "O33": [6.51, 8.17, 8.08], "O35": [7.02, 9.94, 3.22], "O37": [12.1, 10.34, 3.13], "O38": [3.16, 4.67, 10.1], "O39": [4.59, 1.81, 10.2], "O42": [10.78, 11.39, 0.45], "O43": [5.21, 4.98, 3.96], "O44": [10.95, 5.5, 3.2], "O45": [1.31, 7.7, 2.48], "O47": [9.46, 1.43, 8.12], "O48": [5.74, 2.69, 2.07], "O49": [9.63, 5.12, 5.37], "O50": [5.14, 7.03, 2.25], "O51": [1.18, 3.57, 1.19], "O52": [6.3, 10.57, 7.08], "O53": [10.68, 2.7, 6.19], "O54": [4.88, 9.94, 9.17], "O56": [6.78, 2.87, -0.21], "O58": [2.19, 10.9, 8.16], "O60": [6.24, 3.1, 8.41], "O61": [10.94, 12.16, 6.48], "O62": [1.42, 6.82, 10.36], "O63": [0.59, 5.18, 5.42], "O64": [9.2, 10.9, 9.66], "O66": [11.06, 2.08, 0.86], "O68": [2.52, 1.95, 5.27], "O69": [0.4, 1.25, 7.87], "O70": [4.25, 5.21, 6.51], "O71": [7.57, 5.8, 8.42], "O72": [11.57, 9.5, 9.91], "O73": [9.48, 9.16, 0.62], "O74": [7.82, 11.82, 1.28], "O75": [10.82, 7.47, 5.15], "O76": [6.66, 8.51, 11.62], "O77": [1.2, 8.31, 7.56], "O78": [3.36, 1.21, 2.75], "O79": [3.02, 2.61, 7.64], "O80": [4.89, 2.87, 5.53], "O81": [2.92, 9.83, 2.57], "O82": [7.02, 0.44, 5.83], "O83": [5.48, 6.38, 10.82], "O84": [10.14, 0.41, 2.88], "O85": [8.4, 2.43, 1.76], "O86": [6.79, 4.66, 5.93], "O88": [1.74, 1.58, 10.95], "O89": [10.56, 5.09, 8.23], "Si90": [5.41, 9.34, 7.78], "Si91": [2.23, 1.15, 3.88], "Si93": [3.76, 2.06, 6.34], "Si94": [7.09, 3.28, 1.37], "Si95": [10.34, 10.23, 10.63], "Si96": [2.37, 5.89, 9.42], "Si98": [6.1, 2.11, 9.68], "Si99": [10.8, 1.41, 7.17], "Si100": [7.91, 7.34, 8.16], "Si108": [5.25, 4.45, 5.53], "Si109": [5.6, -0.25, 6.02], "F110": [2.41, 11.76, 4.6]}}, {"charge": "−1", "unpaired_electrons": 0, "carriers": "on or beside the defect", "lowest_of_the_charges_tried_at_fermi_levels": "above 4.72 eV", "formation_energy_in_hse06_ev": 5.13, "formation_energy_in_r2scan_ev": 4.37, "correction_included_in_hse06_ev": 0.08, "bonds_of_the_added_F": "Si at 1.67, La at 2.79 Å", "shortest_new_or_shortened_unbridged_contacts_between_the_films_cations": ["Si91–Si93 at 2.34 Å"], "other_minima": [{"uncorrected_energy_over_this_in_hse06_ev": -0.29, "unpaired_electrons": 0, "carriers": "some trapped elsewhere in the film"}], "unpaired_electrons_tried_in_either_method": [0, 2], "starts": {"HSE06": 2, "r²SCAN": 33}, "largest_force_ev_per_angstrom": 0.046, "relaxed_positions_of_atoms_that_moved_over_0.15_angstrom": {"La1": [2.85, 0.73, 8.7], "La2": [8.95, 11.24, 7.36], "La3": [2.59, 6.56, 6.29], "La4": [4.59, 9.27, 4.61], "La5": [11.37, 7.38, 8.58], "La6": [1.02, 5.84, 1.55], "La7": [6.8, 10.93, 10.74], "La8": [9.68, 10.57, 2.52], "La9": [7.68, 5.81, 4.04], "La10": [0.97, 10.23, 6.52], "La11": [8.52, 7.15, 11.53], "La12": [10.44, 2.61, 3.36], "La13": [5.44, 5.37, 8.95], "La15": [0.91, 11.97, 1.61], "La16": [0.57, 3.56, 7.1], "La17": [2.61, 9.02, 9.44], "La18": [5.76, 0.31, 2.9], "La19": [8.47, 3.52, 7.41], "La20": [3.67, 3.02, 0.98], "O22": [7.11, 1.03, 9.92], "O23": [8.93, 7.77, 9.16], "O24": [4.05, 8.59, 0.59], "O25": [1.14, 13.61, 3.49], "O26": [6.58, 7.88, 4.76], "O27": [4.82, 0.3, 7.59], "O28": [4.87, -0.51, 4.98], "O29": [8.79, 9.45, 4.85], "O30": [3.54, 6.81, 8.76], "O31": [2.51, 10.64, 0.19], "O32": [4.31, 8.82, 6.85], "O33": [6.51, 7.88, 8.01], "O35": [6.75, 10.12, 3.43], "O36": [3.36, 5.24, 2.16], "O37": [12.16, 10.45, 3.14], "O38": [3.32, 4.67, 10.2], "O39": [4.63, 1.87, 10.25], "O40": [10.44, 5.79, 10.81], "O42": [10.9, 11.32, 0.38], "O43": [5.31, 5.1, 4.0], "O44": [11.48, 5.29, 3.35], "O45": [1.34, 7.81, 2.46], "O46": [10.58, 9.18, 6.73], "O47": [9.43, 1.26, 7.95], "O48": [5.82, 2.69, 2.26], "O49": [9.6, 4.92, 5.01], "O50": [5.31, 7.1, 2.29], "O51": [1.34, 3.59, 1.08], "O52": [6.51, 10.32, 7.06], "O53": [10.52, 2.53, 5.94], "O54": [5.1, 9.74, 9.26], "O55": [7.46, 4.98, 1.84], "O56": [6.47, 3.34, -0.08], "O57": [8.72, 7.37, 6.55], "O58": [2.31, 10.85, 8.19], "O59": [1.52, 5.35, 8.24], "O60": [6.31, 3.15, 8.49], "O61": [10.92, 11.97, 6.31], "O62": [1.49, 6.78, 10.38], "O63": [0.1, 5.72, 5.93], "O64": [9.13, 10.83, 9.73], "O66": [11.2, 2.16, 0.91], "O67": [4.95, 11.05, 1.3], "O68": [2.27, 4.18, 5.39], "O69": [0.33, 1.16, 7.63], "O70": [4.7, 5.25, 6.62], "O71": [7.67, 5.63, 8.23], "O72": [11.55, 9.53, 9.63], "O73": [9.75, 9.04, 0.59], "O75": [10.38, 7.43, 4.56], "O76": [6.78, 8.82, 11.75], "O77": [1.38, 8.17, 7.56], "O78": [3.35, 1.11, 2.72], "O79": [2.71, 2.37, 7.1], "O80": [4.67, 2.9, 5.31], "O81": [2.98, 9.91, 2.66], "O82": [7.12, 0.38, 6.07], "O83": [5.9, 6.64, 10.87], "O84": [10.15, 0.5, 2.67], "O85": [8.42, 2.59, 1.8], "O86": [6.97, 4.17, 5.64], "O87": [8.29, 7.9, 2.8], "O89": [10.44, 4.96, 8.26], "Si90": [5.54, 9.19, 7.82], "Si91": [2.32, 1.26, 3.97], "Si92": [7.53, 8.82, 3.89], "Si93": [3.06, 2.78, 5.58], "Si94": [7.06, 3.43, 1.49], "Si95": [10.41, 10.18, 10.55], "Si96": [2.45, 5.82, 9.48], "Si97": [3.66, 10.1, 1.16], "Si98": [6.14, 2.3, 9.85], "Si99": [10.74, 1.26, 6.96], "Si100": [7.99, 7.18, 8.01], "Si101": [5.44, 7.71, 0.77], "Si104": [1.58, 9.14, 3.27], "Si107": [9.7, 8.36, 5.7], "Si108": [5.38, 4.34, 5.49], "Si109": [5.67, -0.26, 6.38], "F110": [2.43, 11.92, 4.84]}}]}